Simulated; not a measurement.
{"formula": "Sc3Mg3IrGe2", "space_group": "P-62m", "property": "optical response and colour of a metal", "method": {"name": "r²SCAN", "program": "dft", "known_error": "In our tests on 21 metals, its reflectance near 633 nm missed the measured one by 4 percentage points in the median, but by 19 to 28 in copper, TiN and AuAl₂, and in an earlier test by 38 in VN."}, "notes": ["The spectrum is that of independent particles, without local fields or spin–orbit coupling. The free electrons' damping isn't calculated, but taken as 0.1 eV. The transitions between bands are smeared by 0.1 eV, and their lifetimes, which would smooth peaks and dips, are left out.", "A reflectance is a flat surface's at normal incidence, and the colour is that of its mirror reflection in daylight. They and ε are means over polarisations. The film is free-standing and has that mean ε, and the sunlight is AM1.5G. The sphere is far smaller than the wavelength, and a value for a range is a mean over photon energy. The dip is the lowest clear local minimum from 390 to 750 nm, and its place is only rough.", "The lowest plasmon is taken as the first energy at which ε₁ rises through zero with an ε₂ under 2, or under 5 if that zero is sharp. The strongest peak of energy loss can lie far higher. Over 8 eV ε₁ often grazes zero, so the plasmon can be many eV wide, and another zero could have counted. Its energy hasn't been tested against measurement."], "values": {"unscreened_plasma_energy_of_free_electrons_eV": 2.76, "least_unscreened_plasma_energy_over_polarisations_eV": 2.51, "polarisation_of_plasmon_and_onset": "along c", "lowest_plasmon_eV": 15.08, "interband_onset_eV": null, "reflectance_percent": {"450 nm": 52, "550 nm": 43, "633 nm": 43, "650 nm": 47}, "permittivity_at_633_nm": {"ε1": 2.0, "ε2": 12}, "dip_in_reflectance": {"wavelength_nm": 600, "reflectance_percent": 39}, "interband_ε2": {"0.5 eV": 43, "0.75 eV": 34, "1 eV": 27, "1.25 eV": 17, "1.5 eV": 25, "2 eV": 11, "3 eV": 15, "5 eV": 7.3}, "colour_CIELAB": {"L*": 72, "a*": 1, "b*": -9, "C*": 9}, "sunlight_absorbed_by_an_opaque_piece_percent": 49, "daylight_through_a_10_nm_film_percent": 30, "width_of_hyperbolic_range_eV": 0.0, "absorption_of_a_small_sphere_in_water_um2_per_um3": {"400 to 700 nm": 14, "700 to 1350 nm": 5.6}, "mean_interband_ε2_from_800_to_2500_nm": 27}, "structure": {"cell": {"a": 6.957, "c": 4.093}, "sites": [["Sc", "3f", 0.4083, 0, 0], ["Mg", "3g", 0.7567, 0, 0.5], ["Ir", "1a", 0, 0, 0], ["Ge", "2d", "1/3", "2/3", 0.5]], "relaxed_in": "r²SCAN", "starting_structure": "a guess, made by putting other elements into another crystal's structure, and relaxing or resizing it with learned potentials"}, "ground_state": {"method": "r²SCAN", "program": "dft", "energy_above_hull_meV_per_atom": 0, "magnetic_order": "none"}, "notes_on_the_results": {"notes": ["The free electrons' plasma energy is 2.76 eV (2.5 across c and 3.2 along c). The plasmon is given for light polarised along c, where the crystal conducts best. That polarisation's ε₁ first rises through zero at 0.65 eV, but with an ε₂ of 28 that is too damped to count as a plasmon. The lowest zero that is sharp, or has little loss, is the plasmon at 15.08 eV.", "Up to 8 eV, the mean ε₂ of the transitions between bands has local peaks of 44 at 0.5 eV, 27 at 1.6 eV and 21 at 2.6 eV. For light polarised along c, the ε₂ of the transitions between bands is already over 1 at 0.3 eV, the lowest energy that is looked at, so no onset is given. A clear window, in which it stays under 1 just above the plasmon, is looked for only where the plasmon lies under 5 eV.", "At 633 nm, depending on the polarisation, it reflects 45% across c and 41% along c, a contrast of 4 points.", "Between 0.5 and 5 eV, a small sphere of it in water absorbs with its most prominent peak at 1.96 eV, where its cross-section for each volume is 14 μm² per μm³ and ε is 0.06 + 12i for the polarisation that absorbs most. By 5 eV that cross-section has risen further, to 71. The sphere's plasmon needs ε₁ near −3.5 and a small ε₂.", "From 3.06 eV to 3.93 eV, ε₁ is negative for one polarisation and positive for another, and that is the widest of several such stretches. But to count as hyperbolic it has to be larger in size than ε₂ in both, and no such range is 0.05 eV wide. Within that stretch it comes nearest at 3.60 eV, where ε is −3.1 + 11i across c and 4.5 + 10i along c."]}, "run_times": {"this_property": ["r²SCAN single point with independent-particle optics (9 atoms, 539 k-points, 71 empty bands, k·p interpolation between the k-points): 18 min on 4 vCPUs (AMD EPYC)."]}}